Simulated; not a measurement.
{"formula": "Sr2V2O7", "space_group": "P-1", "property": "electric field gradients and quadrupole couplings", "method": {"name": "r²SCAN", "program": "dft", "known_error": "In our tests on 74 crystals, 83 quadrupole couplings of various elements lay typically 10% from the measured ones, and within 25% four times in five, though small ones can be far off."}, "notes": ["The gradients are for atoms at rest. Vzz is the tensor's principal value of largest size. A coupling is the size of eQVzz/h, for the isotope's tabulated quadrupole moment Q (Stone, IAEA, INDC(NDS)-0833, 2021). A site's number counts its element's sites in the structure's order.", "The remaining notes are on the crystal's structure and ground state.", "A crystal with this formula and space group has been made, but this one began from another, predicted structure, and needn't have the same arrangement of atoms.", "In our tests on thirteen oxides of pentavalent V, the gap in r²SCAN was from 13% narrower than the measured one to 30% wider, and more often wider."], "caution": "Some of these results are doubtful; see the notes after them.", "values": {"sites": {"Sr1": {"Vzz_1e21_V_per_m2": -4.61, "asymmetry": 0.91, "isotope": "87Sr", "quadrupole_coupling_size_MHz": 34.0, "highest_NQR_line_MHz": 5.27}, "Sr2": {"Vzz_1e21_V_per_m2": -6.22, "asymmetry": 0.81, "isotope": "87Sr", "quadrupole_coupling_size_MHz": 45.9, "highest_NQR_line_MHz": 7.22}, "V1": {"Vzz_1e21_V_per_m2": 6.63, "asymmetry": 0.62, "Vzz_axis": "at 84° to its shortest bond (to O)", "isotope": "51V", "quadrupole_coupling_size_MHz": 8.34, "highest_NQR_line_MHz": 1.72}, "V2": {"Vzz_1e21_V_per_m2": -2.12, "asymmetry": 0.1, "Vzz_axis": "at 17° to its shortest bond (to O)", "isotope": "51V", "quadrupole_coupling_size_MHz": 2.67, "highest_NQR_line_MHz": 0.572}, "O1": {"Vzz_1e21_V_per_m2": -3.02, "asymmetry": 0.43, "isotope": "17O", "quadrupole_coupling_size_MHz": 1.87, "highest_NQR_line_MHz": 0.542}, "O2": {"Vzz_1e21_V_per_m2": -2.08, "asymmetry": 0.4, "isotope": "17O", "quadrupole_coupling_size_MHz": 1.29, "highest_NQR_line_MHz": 0.376}, "O3": {"Vzz_1e21_V_per_m2": 1.8, "asymmetry": 0.96, "isotope": "17O", "quadrupole_coupling_size_MHz": 1.11, "highest_NQR_line_MHz": 0.297}, "O4": {"Vzz_1e21_V_per_m2": -3.23, "asymmetry": 0.41, "isotope": "17O", "quadrupole_coupling_size_MHz": 2.0, "highest_NQR_line_MHz": 0.581}, "O5": {"Vzz_1e21_V_per_m2": -2.73, "asymmetry": 0.16, "isotope": "17O", "quadrupole_coupling_size_MHz": 1.69, "highest_NQR_line_MHz": 0.504}, "O6": {"Vzz_1e21_V_per_m2": 2.01, "asymmetry": 0.74, "isotope": "17O", "quadrupole_coupling_size_MHz": 1.24, "highest_NQR_line_MHz": 0.343}, "O7": {"Vzz_1e21_V_per_m2": 4.13, "asymmetry": 0.17, "isotope": "17O", "quadrupole_coupling_size_MHz": 2.56, "highest_NQR_line_MHz": 0.763}}}, "structure": {"cell": {"a": 6.844, "b": 7.13, "c": 7.233, "alpha": 88.55, "beta": 63.9, "gamma": 84.57}, "sites": [["Sr", "2i", 0.2142, 0.4235, 0.2256], ["Sr", "2i", 0.2486, 0.8496, 0.8225], ["V", "2i", 0.2193, 0.9405, 0.3467], ["V", "2i", 0.3191, 0.3382, 0.7292], ["O", "2i", 0.0319, 0.9031, 0.6233], ["O", "2i", 0.1496, 0.212, 0.9305], ["O", "2i", 0.1827, 0.4378, 0.599], ["O", "2i", 0.2351, 0.7798, 0.1798], ["O", "2i", 0.3848, 0.1087, 0.2311], ["O", "2i", 0.3891, 0.5122, 0.8412], ["O", "2i", 0.448, 0.8088, 0.4254]], "relaxed_in": "r²SCAN", "starting_structure": "a guess, made by putting other elements into another crystal's structure, and relaxing or resizing it with learned potentials"}, "ground_state": {"method": "r²SCAN", "program": "dft", "energy_above_hull_meV_per_atom": 14, "magnetic_order": "none"}, "notes_on_the_results": {"notes": ["By Löwdin's projections, V1's d orbitals hold 3.22 electrons, and dxy + dx²−y² − (dxz + dyz)/2 − dz² is +0.23, with z along the axis of Vzz; V2's d orbitals hold 3.28 electrons, and dxy + dx²−y² − (dxz + dyz)/2 − dz² is −0.04, with z along the axis of Vzz. These counts move charge from anions to cations, so they compare only between sites with like neighbours, and to about 0.03 electron. A positive imbalance makes Vzz more positive, but uneven p orbitals, which aren't counted, often outweigh it.", "Where the asymmetry is near 1, Vzz's sign and axis say little.", "The remaining notes are on the crystal's structure and ground state.", "The crystal lies 14 meV per atom above another structure of this formula, in space group P4_1."]}, "run_times": {"this_property": ["r²SCAN single point with electric field gradients (22 atoms, 140 k-points): 14 s on 16 vCPUs (AMD EPYC).", "r²SCAN single point (22 atoms, 140 k-points): 34 s on 16 vCPUs (AMD EPYC).", "Together these used 13 vCPU-minutes."]}}